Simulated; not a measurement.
{"property": "adsorption energy", "adsorbate": "RuCp2", "adsorbate_name": "bis(cyclopentadienyl)ruthenium", "adsorbate_formula": "C10H10Ru", "surface": "Mo(110), with half a layer of O in threefold hollows (2×1)", "series": ["Adsorption of compounds of Ru on Mo(110), with half a layer of O in threefold hollows (2×1), changing the ligands", "Adsorption of the compounds MCp2 on Mo(110), with half a layer of O in threefold hollows (2×1), changing the central atom M", "Adsorption of RuCp2 on metals with adsorbed O, changing the metal, with its usual cover of O", "Adsorption of RuCp2 on the metals, nitrides and oxides that meet in selective deposition, changing the surface"], "definition": "The energy of the slab with one adsorbate, less those of the relaxed clean slab and the free adsorbate, so that a negative one means binding. It has no zero-point, thermal or spin–orbit term.", "method": "Plane-wave PAW DFT, with a dipole correction and Gaussian smearing of 0.2 eV, extrapolated to none. r²SCAN+rVV10 relaxed the slabs at a cutoff of 570 eV with a Γ-centred 3×3 mesh. rev-vdW-DF2 and vdW-DF2 each relaxed the lowest structure and its references again, with no search of its own (so a looser form may be lower in it) and with the slab scaled to its own lattice, at 510 eV (570 for vdW-DF2). The free adsorbate is in a box, at Γ with 0.01 eV of smearing, relaxed from a conformer that the learned potential OrbMol chose. The DFT code's cutoffs are the middle of a smooth edge, and its single points have its search for lower electronic states. The slab's runs have no spin, and that with the adsorbate was tested for a magnetic state.", "slab": "The slab was cut from the bulk crystal, with 4 atomic layers. The lowest 2 are held at the bulk's places. Its cell has 64 Mo and 8 O, and one adsorbate on one side, which is 0.89 per nm².", "search": "The learned potential PET-MAD with D3 and another learned potential proposed poses from 240 starts and 48 further moves. DFT took a few steps in 14 trials, and went on to relax 4. The search was for the whole molecule, and didn't look for its reactions, whose products may lie much lower. A further search with PET-MAD, from 80 more starts, let the molecule's ligands slip on its metal, and DFT's trials include its best whole poses. Starts were put in contact, so a barrier may lie between the gas and a structure here.", "known_errors": "This sort of face wasn't checked against measurements. On others r²SCAN+rVV10 mostly bound small adsorbates too strongly, with mean errors of 23% for atoms, radicals and CO on bare metals, 31% for other molecules there and 41% on bare conducting compounds. Against the RPA on its own structures, on Cu, Ru, Mo and TiN, r²SCAN+rVV10 bound molecules more strongly by 0.42 eV on average (44%, in 38 cases), and atoms and radicals by 0.45 eV (12%, in 17). rev-vdW-DF2 did so by 21% and 13%. In 70 random cases, two searches that were at least as thorough as this one differed by over 0.05 eV in five (by up to 1.2 eV, or about 50%), and in a sixth only one of them found a minimum with the molecule whole. So a lower structure is missed in a few per cent or more. In 25 cases, 1.3 to 2 times the area moved the energy by 0.02 eV on average (1%), and 0.19 at most. On ten metallic faces two more held layers moved CO's and O's energies by 0.06 eV on average (2%), and by 0.13 at most.", "notes": ["The pattern of O is borrowed from W(110)."], "adsorption_energy_eV": {"r²SCAN+rVV10": -0.82, "rev-vdW-DF2": -0.65, "vdW-DF2": -0.58}, "agreement": "The 3 functionals agree on the sign. They span 0.24 eV, or 29% of r²SCAN+rVV10's value.", "log10_of_the_desorption_rate_per_s": {"about": "Only an estimate, which takes the binding energy for the barrier. Its prefactor of 1e16 per second is assumed, and could be off by two or three powers of ten. Each 0.1 eV of error in the energy is about another, and r²SCAN+rVV10 mostly binds too strongly, so the true rate is probably higher, and may lie outside the range. A reaction may come first.", "150 °C": {"r²SCAN+rVV10": 6, "range_over_the_functionals": [6, 9]}, "300 °C": {"r²SCAN+rVV10": 9, "range_over_the_functionals": [9, 11]}}, "in_r²SCAN+rVV10": {"geometry": {"about": "A bond here is a distance within 0.4 Å of the sum of two covalent radii, or 0.3 Å with H.", "binding": "No atom of it is within bonding distance of the surface, and it has no ordinary hydrogen bond.", "pair_that_comes_nearest_to_a_bond_ang": {"adsorbate C to surface Mo": 3.14}, "height_of_its_lowest_C_over_the_outermost_O_ang": 1.88, "its_most_changed_bonds_free_and_adsorbed_ang": {"C–C": [[1.429, 1.443], [1.429, 1.435], [1.429, 1.433], [1.429, 1.426]]}, "largest_move_in_the_slab_but_for_H_ang": {"O": 0.06}, "shortest_distance_to_its_periodic_images_ang": 6.25}, "parts_of_the_energy_eV": {"straining_the_slab": 0.03, "straining_the_adsorbate": 0.02, "between_its_periodic_images_without_the_slab": -0.01, "joining_the_two_in_those_shapes": -0.86}, "rVV10's_term_within_the_whole_eV": -0.54, "bader_charges_e": {"net_on_the_adsorbate's_atoms": 0.09}, "dipole_of_the_free_adsorbate_debye": 0.0, "work_function_clean_and_covered_eV": [5.17, 4.37], "d_band_centre_of_the_clean_site_from_the_fermi_level_eV": {"Mo": -0.37}, "other_relaxed_structures": [{"binding": "No atom of it is within bonding distance of the surface, and it has no ordinary hydrogen bond.", "energy_from_the_same_zero_eV": -0.79}], "structure": {"about": "In Å, from the slab's nearest atom, with z along the outward normal.", "cell_ang": [[10.891, 0.0, 0.0], [-3.63, 10.268, 0.0], [0.0, 0.0, 29.0]], "adsorbate": ["Ru -3.06 1.33 3.92", "C -3.35 -0.18 2.37", "C -2.48 0.85 1.88", "C -3.23 2.08 1.88", "C -4.54 1.80 2.39", "C -4.61 0.40 2.69", "H -3.09 -1.23 2.48", "H -1.44 0.74 1.62", "H -2.84 3.06 1.64", "H -5.35 2.51 2.50", "H -5.47 -0.12 3.05", "C -1.34 1.62 5.22", "C -2.11 0.52 5.70", "C -3.41 1.01 6.04", "C -3.44 2.42 5.77", "C -2.16 2.79 5.26", "H -0.32 1.57 4.88", "H -1.78 -0.50 5.80", "H -4.23 0.43 6.44", "H -4.28 3.08 5.92", "H -1.86 3.78 4.95"], "nearest_atoms_of_the_slab": ["O 0.00 0.00 0.00", "O -0.87 2.60 0.00", "O -6.38 2.57 0.00", "O -1.83 5.13 0.00", "O -5.49 -0.01 -0.02", "Mo -2.35 1.72 -1.14", "Mo -3.25 4.31 -1.20", "O -4.56 -2.57 0.00", "Mo -1.43 -0.83 -1.19", "Mo -4.94 1.63 -1.11", "Mo 0.52 1.63 -1.13", "Mo -4.03 -0.94 -1.12", "Mo -0.39 4.20 -1.13"]}}, "as_the_other_functionals_relaxed_it": {"rev-vdW-DF2": {"lattice_longer_by_percent": 0.1, "distance_from_its_C_to_Mo_ang": 3.24}, "vdW-DF2": {"lattice_longer_by_percent": 2.7, "distance_from_its_C_to_Mo_ang": 3.56}}, "orbital_levels_from_the_vacuum_eV": {"about": "An empty level within 1.2 eV of the vacuum is left out.", "r²SCAN+rVV10": {"free_adsorbate": {"highest_filled": -4.82}}}, "runs_below": "They are those on the slab with its adsorbate, and any that ran out of memory. The references' had like inputs, and are left out with their warnings. The first steps were stopped after six on purpose, which the DFT code can call a failure.", "run_times": ["relaxations with a learned potential, and not DFT (93 atoms): 33 s on one shared H100.", "search for poses with the learned potential PET-MAD-S 1.6.0 and D3, 2 runs (93 atoms): 1,029 to 1,297 s each on 16 vCPUs (AMD EPYC).", "r²SCAN+rVV10 first steps from several poses in the DFT code, 4 runs (93 atoms): 1,318 to 3,150 s each on 8 vCPUs (AMD EPYC, Intel Xeon).", "r²SCAN+rVV10 relaxation, 4 runs (93 atoms): 274 to 2,658 s each on 8 vCPUs (AMD EPYC).", "r²SCAN+rVV10 single point, 2 runs (93 atoms): 282 to 1,032 s each on 16 vCPUs (AMD EPYC).", "run in the DFT code that needed more memory, 2 runs: 139 to 353 s each on 8 vCPUs (AMD EPYC).", "rev-vdW-DF2 relaxation (93 atoms): 1,314 s on 8 vCPUs (AMD EPYC).", "rev-vdW-DF2 single point (93 atoms): 81 s on 16 vCPUs (AMD EPYC).", "vdW-DF2 relaxation (93 atoms): 866 s on 16 vCPUs (AMD EPYC).", "vdW-DF2 single point (93 atoms): 129 s on 16 vCPUs (AMD EPYC)."]}